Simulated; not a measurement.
{"step": "Ru(chd)(CO)3* + O* → Ru(chd)(CO)2* + CO2*", "abbreviations": {"chd": "1,3-cyclohexadiene, C6H8"}, "face": "Ru(10-11)", "about": "Part of a network of reactions for the thermal atomic layer deposition of Ru on itself. The slab was cut from the crystal at rev-vdW-DF2's lattice (a = 2.711, c = 4.276 Å), and is 6.5 Å thick, with its lowest 50% of atoms held. In rev-vdW-DF2 its surface energy is 10% above that of the lowest face that was tried, (0001). In rev-vdW-DF2's tests of this slab with Cl, CO and an adatom, a finer k-mesh than the energies' moved an energy of adsorption by up to 0.02 eV (1.0%), a wider cell (where the site was the same) by 0.008 eV (0.4%), and more held layers by 0.09 eV (4.8%), where the percentages are of those energies' mean size.", "method": "Plane-wave PAW DFT in our DFT code. rev-vdW-DF2 made the structures and vibrations, from starts that learned potentials proposed, and r²SCAN+rVV10, optB88-vdW and RPBE are single points on those structures. optB88-vdW is close kin to rev-vdW-DF2, so their agreement shows little, and RPBE has no dispersion, so it binds large fragments too weakly. A star marks what is adsorbed. Each fragment is alone in its cell on a clean face, where a film that grows is crowded and rough. Energies are electronic, with no zero-point energy unless they say so. The slab is Ru96, with its lowest 48 atoms held, in a cell of 1.59 nm² by 25 Å, with a dipole correction. Its k-mesh is 2×2 shifted for structures and 2×2 shifted for energies, which are extrapolated from a Gaussian smearing of 0.2 eV. Each energy had a search for lower electronic states. rev-vdW-DF2's also tested for a magnet, and the other methods have spin only where it found one. Wavenumbers are with the slab held still, so by the reduced mass the stretch of a bond to one of its atoms is too low, by up to about half where that atom is much the lighter. Reactants and products are each at their lowest found, and apart, from runs that aren't among those timed here. For a metal complex that any cycle doses, a whole silane, H2, O2, O3 and N2O, that is only among the forms in which it lands from the gas. Atoms count as bonded within 1.22 times the sum of their covalent radii plus 0.1 Å, and hollows of different stacking aren't told apart.", "search": "The learned potential PET-MAD began 18 scans and 40 guesses with the bonds half made, and refined the lowest, which it also tried at 24 other places. Another learned potential climbed from 32 copies of the lowest tops. DFT tried 2 of the lowest paths, and a lower one may exist. Moves between sites and conformers are taken to be faster than the step. One calculator jumped between all these structures, which is the likely cause of any warning on its trajectory's energy.", "known_errors": ["Against 15 barriers of small molecules on Ru, Rh, Ir and NiAl, derived from measurements (three are those of functionals that match molecular beams, one of them RPBE), the mean absolute error was 0.41 eV (46% of the mean size) in rev-vdW-DF2, 0.50 (55%) in r²SCAN+rVV10, 0.35 (39%) in optB88-vdW and 0.16 (18%) in RPBE. On average rev-vdW-DF2 put the 7 from the gas 0.56 eV (77%) too low, the 5 splittings on the surface 0.29 eV (31%) too low and the 3 recombinations 0.28 eV (22%) too high. In rev-vdW-DF2, 29 differences between them of over 0.2 eV (0.87 on average) were 58% off, and 86% had the right sign. So rev-vdW-DF2 missed our pass mark (0.2 eV and 25%, with differences under 50% off and 85% right in sign). RPBE met it. Trends between faces are barely tested. No measured case had a halogen, a precursor or a large ligand, or was on Mo or a silicide.", "In all 26 whole reactions that were checked against tabulated enthalpies (of metal halides, carbonyls and RuO₄), all four methods put the way from the gaseous precursor to the film too far uphill, by a mean 1.6 to 1.9 eV a molecule (47% to 57% of the mean size). Their spread doesn't show this error, and how it's shared among the steps is unknown.", "A random 162 steps were searched again on PET-MAD alone, about three times as hard and from another seed. In rev-vdW-DF2 its top was over 0.1 eV lower (about 14% of a typical barrier) in 24, and that much higher in 11. Only 10 of the lower ones were converged saddles that lead to the products, and those were at most 0.5 eV lower.", "As a test of the program alone, VASP made r²SCAN+rVV10 single points on the same structures for 1099 steps of smaller fragments without spin. Its barriers differed from our DFT code's by a mean 0.004 eV (0.6% of their mean size), and by at most 0.03."], "outcome": "On the lowest proposed path DFT couldn't converge this step's saddle, so the barrier is only an estimate, which may be too high or too low. The top is no stationary point: DFT relaxed it with its reacting coordinates held where PET-MAD's path was highest, and with springs on any other bond within the adsorbate that was about to part. ", "reaction_energy_eV": {"r²SCAN+rVV10": 0.7, "optB88-vdW": 0.69, "RPBE": 0.54, "signs": "agree"}, "in_rev-vdW-DF2": {"apart": {"Ru(chd)(CO)3*": "Ru to 4 Ru; C to 1 Ru; C to 2 Ru (×3); H to 1 Ru; O to 1 Ru; O to 2 Ru", "O*": "O to 3 Ru", "Ru(chd)(CO)2*": "Ru to 4 Ru; C to 3 Ru; O to 1 Ru; C to 2 Ru; O to 2 Ru", "CO2*": "O to 1 Ru; C to 2 Ru; O to 2 Ru"}, "at_the_top": {"bonds_to_the_slab_Å": {"Ru1–Ru(s)": [2.7, 2.82, 3.0, 3.03], "C2–Ru(s)": [2.15], "C14–Ru(s)": [2.19, 2.33], "H15–Ru(s)": [1.9], "C16–Ru(s)": [2.0, 2.41], "O17–Ru(s)": [2.29], "C18–Ru(s)": [2.04], "O19–Ru(s)": [2.37], "O22–Ru(s)": [1.99, 2.0]}, "own_bonds_Å": {"Ru1–C4": 2.31, "C2–C4": 1.47, "Ru1–C6": 2.24, "C4–C6": 1.42, "C6–C8": 1.52, "C8–C11": 1.53, "C2–C14": 1.46, "C11–C14": 1.52, "C14–H15": 1.17, "Ru1–C16": 1.99, "C16–O17": 1.25, "Ru1–C18": 2.23, "C18–O19": 1.24, "Ru1–C20": 1.87, "C20–O21": 1.16, "C18–O22": 1.78}, "bader_charge_e": -1.66, "bader_charges_e": {"Ru1": 0.57, "C2": -0.15, "C4": -0.09, "C6": -0.09, "C8": 0.04, "C11": 0.05, "C14": -0.21, "C16": 0.48, "O17": -1.08, "C18": 0.74, "O19": -1.1, "C20": 0.95, "O21": -1.1, "O22": -0.82}, "work_function_eV": {"clean": 5.2, "with_it": 4.82}, "d_band_centre_of_the_bonded_atoms_when_clean_eV": -1.38, "largest_move_of_a_slab_atom_Å": 0.14, "wavenumbers_cm-1": "431i 41 65 71 73 92 114 125 150 162 170 193 207 210 219 254 292 326 363 367 382 402 407 415 466 493 498 510 526 551 572 600 700 800 829 841 860 872 903 969 978 1017 1098 1143 1154 1186 1202 1262 1275 1308 1348 1368 1400 1414 1417 1426 1432 1978 2223 2533 2880 2899 2920 2966 3060 3073"}}, "notes": ["Whatever has over nine atoms other than H is in a wider cell than the rest. Each energy is taken against its own cell's clean slab."], "run_times": ["a search for a fragment's poses with the learned potential PET-MAD (117 atoms): 1,388 s on 16 vCPUs (Intel Xeon).", "a search for a step's saddles with the learned potential PET-MAD (118 atoms): 3,327 s on 16 vCPUs (Intel Xeon).", "rev-vdW-DF2 search for a saddle and its ends in our DFT code, with the learned potential PET-MAD choosing the steps, 2 runs (118 atoms): 1,216 to 4,662 s each on 16 vCPUs (AMD EPYC, Intel Xeon).", "rev-vdW-DF2 relaxation of a slab in our DFT code (96 atoms): 107 s on 16 vCPUs (Intel Xeon).", "rev-vdW-DF2 single point on a slab in our DFT code, with a search for lower electronic states, 3 runs (96 to 118 atoms): 45 to 764 s each on 16 vCPUs (AMD EPYC, Intel Xeon).", "r²SCAN+rVV10 single point on a slab in our DFT code, with a search for lower electronic states, 2 runs (96 to 118 atoms): 243 to 422 s each on 16 vCPUs (AMD EPYC, Intel Xeon).", "optB88-vdW single point on a slab in our DFT code, with a search for lower electronic states, 2 runs (96 to 118 atoms): 58 to 223 s each on 16 vCPUs (AMD EPYC, Intel Xeon).", "RPBE single point on a slab in our DFT code, with a search for lower electronic states, 2 runs (96 to 118 atoms): 39 to 68 s each on 16 vCPUs (AMD EPYC).", "searches for saddles and their ends with a learned potential, and not DFT (118 atoms): 35 s on one shared H100.", "rev-vdW-DF2 force constants of an adsorbate by finite differences in our DFT code, 4 runs (118 atoms): 1,252 to 2,799 s each on 16 vCPUs (AMD EPYC, Intel Xeon)."]}